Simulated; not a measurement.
{"formula": "Sr3Al2TiO9", "space_group": "P-3m1", "property": "plasma frequency and Fermi velocity", "method": {"name": "r²SCAN", "program": "The DFT code and BoltzTraP2 26.3.1", "known_error": "In our tests on 28 metals, its plasma frequencies missed the measured ones by 13% in the median and were mostly too high, most of all in the magnets Fe and FeSn, at 1.7 and 2.6 times the measured."}, "notes": ["BoltzTraP2 interpolated the bands from 131 irreducible k-points. The sums over the Fermi surface are at 300 K, without spin–orbit coupling. The plasma frequency is Drude's, unscreened. All electrons are taken to have one mean free path λ, which isn't calculated. Correlations that make electrons heavier are left out.", "These are the figures of the magnetic order that is given, and can change much with that order.", "The remaining notes are on the crystal's structure and ground state.", "r²SCAN can give a metal moments that are too large, or that the real one lacks, and can choose the wrong order."], "caution": "The crystal's structure or ground state is in some doubt; see the notes after the results.", "values": {"plasma_frequency_eV": 2.1, "rms_fermi_velocity_1e5_m_per_s": 2.26, "resistivity_times_mean_free_path_1e-16_ohm_m2": 28.3, "lowest_plasma_frequency_eV": 1.79, "highest_plasma_frequency_eV": 2.24, "resistivity_times_mean_free_path_along_best_axis_1e-16_ohm_m2": 25.3, "resistivity_times_mean_free_path_along_worst_axis_1e-16_ohm_m2": 36.8, "spin_polarisation_of_current_percent": -98}, "structure": {"cell": {"a": 5.424, "c": 6.646}, "sites": [["Sr", "1a", 0, 0, 0], ["Sr", "2d", "1/3", "2/3", 0.3325], ["Al", "2d", "1/3", "2/3", 0.8362], ["Ti", "1b", 0, 0, 0.5], ["O", "3e", 0.5, 0, 0], ["O", "6i", 0.1691, 0.8309, 0.6701]], "relaxed_in": "r²SCAN", "starting_structure": "a calculated one from the Alexandria database"}, "ground_state": {"method": "r²SCAN", "program": "dft", "energy_above_hull_meV_per_atom": 59, "magnetic_order": "ferromagnetic", "kind_of_order_is_decided_in_this_method": false}, "notes_on_the_results": {"notes": ["The plasma frequency is 2.24 eV in the ab plane and 1.79 along c, with a root mean square of 2.10.", "The resistivity times λ is 25.3 × 10⁻¹⁶ Ω m² in the ab plane and 36.8 along c, with a harmonic mean of 28.3.", "The mean plasma frequency is 0.21 eV for the majority spin and 2.09 eV for the minority spin, which add in squares. In these sums the two spins have 0.02 and 0.35 states per eV and atom, with root-mean-square velocities of 0.90 and 2.32 × 10⁵ m/s. With one relaxation time, the current's spin polarisation is 98%, in favour of the minority spin.", "The remaining notes are on the crystal's structure and ground state.", "The magnetic order is undecided, since the lowest states are too close to rank with confidence.", "The ground state's Fermi level lies about 0.7 eV below a gap of about 3.1 eV, with 2 holes between them for every 15 atoms. The crystal's carriers and moments are those of holes in its anions' p bands. A functional without exact exchange spreads such holes too far, and so can a hybrid on the same symmetric structure. A real crystal would probably trap them, on single anions or in bonds between two, and not be a magnetic metal."]}, "run_times": {"this_property": ["r²SCAN single point with band energies, 3 runs (15 atoms, 486 k-points, spin-polarised): from 15 s (bands at 60 k-points) to 34 s (bands at 320 k-points) on 16 vCPUs (AMD EPYC), summing to 69 s.", "BoltzTraP2, band interpolation and Boltzmann transport, 2 runs (15 atoms, 14 bands): 4 s (60 irreducible k-points) and 5 s (131 irreducible k-points) on 4 vCPUs (Intel Xeon).", "Together these used 19 vCPU-minutes."]}}